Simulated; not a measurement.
{"formula": "Ba3SiI2", "space_group": "Fddd", "property": "vacancy", "of": {"defect": "Si vacancy", "charge": 0}, "method": {"name": "r²SCAN+rVV10 supercell, relaxed in a fixed cell", "program": "dft", "known_error": "In 25 pure metals the vacancy's energy was 0.3 eV from the measured one on average and up to 1.1 eV off, and five vacancies other than O's in compounds with a gap were 0.2 to 1.1 eV too low; no alloy or metallic compound was checked, and of magnetic compounds only two oxides, whose O vacancies were 0.3 and 0.9 eV too high."}, "notes": ["It is in a supercell of 72 atoms that repeats every 14.0 Å.", "In the compound the chemical potential of Si is at most its element's, and wherever it is lower, the vacancy costs less by as much.", "This functional tends to spread electrons that may really be localised, with a distortion and a deep level, and no starting structure was made to localise a single one.", "Only the neutral defect was calculated, though in a crystal with a gap a charged one may cost less.", "The values leave out spin–orbit coupling."], "caution": "Some of these results are doubtful; see the notes after them.", "values": {"formation_energy_with_its_atom_put_in_its_element_eV": 1.4, "the_same_with_no_atom_moved_eV": 1.67, "element_as": "Si (space group Fd-3m)", "change_of_net_moment_muB": 0.0}, "structure": {"origin_choice": 2, "cell": {"a": 10.042, "b": 14.042, "c": 29.523}, "sites": [["Ba", "16e", 0.3347, 0.125, 0.125], ["Ba", "32h", 0.1099, 0.357, 0.2158], ["Si", "16g", 0.125, 0.125, 0.0408], ["I", "16g", 0.125, 0.125, 0.3789], ["I", "16g", 0.125, 0.125, 0.5479]], "relaxed_in": "r²SCAN+rVV10", "starting_structure": "a measured one from the Crystallography Open Database"}, "ground_state": {"method": "r²SCAN+rVV10", "program": "dft", "energy_above_hull_meV_per_atom": 0, "magnetic_order": "none"}, "notes_on_the_results": {"notes": ["Relaxing moves the nearest atoms: 6 Ba by 0.11 Å outwards on average.", "The crystal's gap in r²SCAN+rVV10 is 0.28 eV, and the vacancy leaves 2.0 electrons in the conduction band or near it. Electrons or holes crowd the band of so small a cell, and an estimate of that, 0.25 eV, has been taken off the energy. Even so, the vacancy's energy can lie 0.5 eV from a lone one's.", "A learned potential (PET-OMat) gave DFT its first guess, and found no other low minimum by pushing the atoms around this vacancy.", "The remaining notes are on the crystal's structure and ground state.", "The ground state's band edges weren't searched for again with spin–orbit coupling, so its gap with that may be too wide.", "In r²SCAN+rVV10, a gap as narrow as this crystal's is often half the real one, or less."]}, "run_times": {"this_property": ["The learned potential PET-OMat, relaxations of a supercell with a vacancy (71 atoms, 1 defect position): 27 s on 16 vCPUs (AMD EPYC).", "r²SCAN+rVV10 relaxation in a fixed cell, 2 runs (4 k-points, 4 steps): 47 s (72 atoms) and 50 s (71 atoms) on 16 vCPUs (AMD EPYC).", "r²SCAN+rVV10 single point, 5 runs: from 18 s (24 atoms, 81 k-points) to 9.5 min (71 atoms, 4 k-points, spin-polarised) on 16 vCPUs (AMD EPYC), summing to 16 min.", "r²SCAN+rVV10 single point (24 atoms, 12 k-points): 23 s on 4 vCPUs (AMD EPYC).", "Together these used 4.9 vCPU-hours.", "Its runs, timed or not, include those on the perfect crystal, but not any shared ones behind its element's energy."]}}